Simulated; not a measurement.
{"fragment": "AlCp", "formula": "AlC5H5", "abbreviations": {"Cp": "cyclopentadienyl, C5H5"}, "face": "CoAl(110)", "about": "Part of a network of reactions for the thermal atomic layer deposition of CoAl on itself. The slab was cut from the crystal at rev-vdW-DF2's lattice (a = 2.839 Å), and is 6.2 Å thick, with its lowest 50% of atoms held and Al and Co outermost. It's the face that NiAl and RhAl have lowest in rev-vdW-DF2, and its surface energy is 5% above that of CoAl's own lowest, (210), at the middle of the film's range of chemical potentials. In rev-vdW-DF2's tests of this slab with Cl, CO and an adatom, a finer k-mesh than the energies' moved an energy of adsorption by up to 0.02 eV (0.8%), a wider cell (where the site was the same) by 0.006 eV (0.3%), and more held layers by 0.04 eV (1.9%), where the percentages are of those energies' mean size. The clean slab has no moment in rev-vdW-DF2, but r²SCAN+rVV10 has a magnetic state that is 41 meV an atom lower, which isn't used.", "method": "Plane-wave PAW DFT. rev-vdW-DF2 made the structures and vibrations, from starts that learned potentials proposed, and r²SCAN+rVV10, optB88-vdW and RPBE are single points on those structures. optB88-vdW is close kin to rev-vdW-DF2, so their agreement shows little, and RPBE has no dispersion, so it binds large fragments too weakly. A star marks what is adsorbed. Each fragment is alone in its cell on a clean face, where a film that grows is crowded and rough. Energies are electronic, with no zero-point energy unless they say so. The slab is Al32Co32, with its lowest 32 atoms held, in a cell of 0.91 nm² by 22.5 Å, with a dipole correction. Its k-mesh is 2×2 shifted for structures and 3×3 shifted for energies, which are extrapolated from a Gaussian smearing of 0.2 eV. Each energy had a search for lower electronic states. rev-vdW-DF2's also tested for a magnet, and the other methods have spin only where it found one. Free molecules and solids were relaxed in rev-vdW-DF2 too, in cells and meshes of their own, and each method has one cutoff for them and the slab. Atoms count as bonded within 1.22 times the sum of their covalent radii plus 0.1 Å, and hollows of different stacking aren't told apart. Wavenumbers are with the slab held still, so by the reduced mass the stretch of a bond to one of its atoms is too low, by up to about half where that atom is much the lighter.", "search": "The learned potential PET-MAD relaxed 112 starts, which were made by docking it at random sites. It then tried 96 changes to the lowest. Another learned potential relaxed 144 more starts. DFT relaxed 4 of the proposed structures.", "known_errors": ["Against 9 binding energies of H, O and small molecules on Ru, Rh and Ir, derived from measurements, the mean absolute error was 0.33 eV (29% of the mean size) in rev-vdW-DF2, 0.49 (43%) in r²SCAN+rVV10, 0.33 (29%) in optB88-vdW and 0.29 (25%) in RPBE. In rev-vdW-DF2, all of them were too strong. RPBE's error is mostly that of NH₃ and two alkanes, which it binds too weakly or not at all. In rev-vdW-DF2, 7 differences between them of over 0.2 eV (0.61 on average) were 25% off, and 100% had the right sign. So rev-vdW-DF2 missed our pass mark (0.2 eV and 25%, with differences under 50% off and 85% right in sign). Trends between faces are barely tested. No measured case had a halogen, a precursor or a large ligand, or was on Mo or a compound.", "In all 26 whole reactions that were checked against tabulated enthalpies (of metal halides, carbonyls and RuO₄), all four methods put the way from the gaseous precursor to the film too far uphill, by a mean 1.6 to 1.9 eV a molecule (47% to 57% of the mean size). Their spread doesn't show this error, and how it's shared among the steps is unknown.", "A random 75 early fragments were searched again, about three times as hard and from another seed. In rev-vdW-DF2 that found a state over 0.1 eV lower (3% of a mean formation energy) in 6 of them, by at most 0.8 eV. The larger ones among them had had about 50 to 65 starts on PET-MAD, where later ones have 112."], "adsorption_energy_eV": {"reaction": "AlCp(g) → Al(Cp)*", "rev-vdW-DF2": -3.0, "r²SCAN+rVV10": -3.49, "optB88-vdW": -2.94, "RPBE": -2.31, "range": "1.18 eV, 40% of their mean size (0.55 eV without RPBE)", "signs": "agree"}, "formation_energy_eV": {"reaction": "Al(solid) + 5 CH4(g) → Al(Cp)* + 7.5 H2(g)", "rev-vdW-DF2": 3.72, "r²SCAN+rVV10": 4.25, "optB88-vdW": 3.64, "RPBE": 4.91, "range": "1.27 eV, 31% of their mean size (0.61 eV without RPBE)", "signs": "agree"}, "desorption": {"about": "Whole, by detailed balance with an ideal gas, assuming that every collision sticks with no barrier, on 15 sites a nm². It may react sooner. The adsorbate's atoms vibrate harmonically on a rigid slab, with imaginary modes and those under 50 cm⁻¹ raised to that, which understates the entropy of what is loosely bound.", "°C": [200, 300, 400], "rev-vdW-DF2_zero_point_change_on_adsorbing_eV": 0.04, "free_energy_of_adsorption_at_10_Pa_eV": {"rev-vdW-DF2": [-1.76, -1.52, -1.28], "r²SCAN+rVV10": [-2.25, -2.01, -1.77], "optB88-vdW": [-1.7, -1.46, -1.22], "RPBE": [-1.07, -0.83, -0.59]}, "log10_rate_constant_per_s": {"rev-vdW-DF2": [-14.8, -9.5, -5.7], "r²SCAN+rVV10": [-20.1, -13.8, -9.4], "optB88-vdW": [-14.2, -8.9, -5.3], "RPBE": [-7.5, -3.4, -0.5], "range": [12.6, 10.4, 8.9], "range_without_RPBE": [5.9, 4.9, 4.1]}}, "in_rev-vdW-DF2": {"bonded": "Al to 2 Al and 2 Co", "bonds_to_the_slab_Å": {"Al1–Co(s)": [2.39, 2.39], "Al1–Al(s)": [2.8, 2.8]}, "own_bonds_Å": {"Al1–C2": 2.26, "Al1–C4": 2.26, "C2–C4": 1.43, "Al1–C6": 2.25, "C4–C6": 1.42, "Al1–C8": 2.25, "C6–C8": 1.43, "Al1–C10": 2.25, "C2–C10": 1.42, "C8–C10": 1.43}, "bader_charge_e": 0.81, "bader_charges_e": {"Al1": 1.56, "C2": -0.22, "C4": -0.21, "C6": -0.21, "C8": -0.22, "C10": -0.21}, "work_function_eV": {"clean": 5.0, "with_it": 4.19}, "d_band_centre_of_the_bonded_atoms_when_clean_eV": -0.72, "largest_move_of_a_slab_atom_Å": 0.11, "wavenumbers_cm-1": "33 38 47 94 147 151 245 257 449 594 595 790 793 818 839 840 883 884 1002 1003 1051 1053 1114 1246 1337 1337 1416 1417 3131 3132 3144 3149 3156", "poses_and_their_eV_above_it_on_the_structures_mesh": [["Al to 2 Al and 2 Co", 0.0], ["Al to 2 Al and 2 Co; C to 1 Co; C to 1 Al and 2 Co; H to 1 Co", 0.64], ["Al to 2 Al and 2 Co; C to 1 Co (×2); H to 1 Co (×2)", 0.7]], "structure_Å": "Al1 0.00 0.00 1.80; C2 -0.56 1.09 3.69; H3 -1.06 2.06 3.64; C4 -1.19 -0.18 3.70; H5 -2.26 -0.36 3.67; C6 -0.18 -1.18 3.71; H7 -0.34 -2.25 3.68; C8 1.09 -0.52 3.70; H9 2.06 -1.01 3.66; C10 0.85 0.88 3.69; H11 1.61 1.66 3.63; Al(s) -1.69 1.20 -0.08; Al(s) 1.70 -1.20 -0.08; Co(s) 0.80 1.13 -0.16; Co(s) -0.79 -1.12 -0.16"}, "run_times": ["a search for a fragment's poses with the learned potential PET-MAD (75 atoms): 476 s on 16 vCPUs (AMD EPYC).", "relaxations with a learned potential, and not DFT (75 atoms): 16 s on one shared H100.", "rev-vdW-DF2 relaxation of a slab, 5 runs (64 to 75 atoms): 17 to 194 s each on 16 vCPUs (AMD EPYC).", "rev-vdW-DF2 single point on a slab, with a search for lower electronic states, 3 runs (64 to 75 atoms): 11 to 357 s each on 16 vCPUs (AMD EPYC).", "r²SCAN+rVV10 single point on a slab, with a search for lower electronic states, 2 runs (64 to 75 atoms): 62 to 118 s each on 16 vCPUs (AMD EPYC).", "optB88-vdW single point on a slab, with a search for lower electronic states, 2 runs (64 to 75 atoms): 23 to 42 s each on 16 vCPUs (AMD EPYC).", "RPBE single point on a slab, with a search for lower electronic states, 2 runs (64 to 75 atoms): 15 to 34 s each on 16 vCPUs (AMD EPYC).", "rev-vdW-DF2 force constants of an adsorbate by finite differences in the DFT code, 2 runs (75 atoms): 348 to 514 s each on 16 vCPUs (AMD EPYC)."]}